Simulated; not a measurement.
{"material": "amorphous As₁₆Sn₁₃Se₇₁", "family": "infrared chalcogenide glasses", "design": {"base": "Se", "second": "Sn", "second_percent": 13, "third": "As", "third_percent": 16, "fourth": null, "fourth_percent": 0}, "nominal_atomic_percent": {"As": 16.0, "Se": 71.0, "Sn": 13.0}, "method": "One cell of this glass, which learned potentials quenched from the melt and DFT then relaxed. One cell's values scatter about the glass's. The melts were cooled under a load, which was chosen to bring six trial glasses near their measured densities. So fast a quench leaves more disorder than a real glass has, and the composition may really crystallise or unmix. VASP then calculated the cells in r²SCAN+rVV10 at one k-point, without spin. A learned potential proposes how the ions follow a strain or a field, and directions in which it slides are pinned. That can leave one cell's modulus a fifth too high. The moduli are Voigt's averages, an upper bound. Neighbours are counted within 0.4 Å of the sum of their covalent radii but not across four-membered rings, and their means are over the atoms. The mean bond length averages each kind of bond's median. The formation energy is from the elements' crystals and molecules, with no correction. The electrons' responses are plain r²SCAN's. The spectrum is of independent electrons on a finer mesh, with the empty bands raised by HSE06's shift. Tauc's line is fitted where α is 100,000 to 400,000 per cm. The index is at 1550 nm, from that spectrum alone. The index leaves out the defects' absorption, below the Tauc gap or under 0.25 eV in r²SCAN. A nearly gapless cell's index can be a fifth from the others'.", "check_against_measurements": {"summary": "Against measurements on chalcogenide films and glasses, this method's mean error, and its root-mean-square error in a change, were: density 3% low and 4% (32 cases, and 1 with no value); Young's modulus 14% low and 20% (32 cases); index 7% high and 11% (18 cases); dielectric constant κ 4% high and 24% (8 cases, and 2 with no value); Tauc gap 22% low and 29% (27 cases). Over amorphous materials of all sorts, they were 1% high and 2% for 50 bond lengths, and 1% high and 13% for 53 coordination numbers. Between like materials the Tauc gap did no better than predicting no change. There were too few cases to judge dielectric constant κ. No formation energy or thermal conductivity was compared.", "properties": {"density": {"bar": "met", "least_change_taken_as_resolved": "10%"}, "Young's modulus": {"bar": "missed, with an error in a change of 20%, against a bar of 13% and 44% for predicting no change", "least_change_taken_as_resolved": "22%"}, "refractive index": {"bar": "missed, with an error in a change of 11%, against a bar of 3.5% and 22% for predicting no change", "least_change_taken_as_resolved": "13%"}, "mean bond length": {"bar": "missed, with an error in a change of 2.7% among films, against a bar of 2% and 22% for predicting no change", "least_change_taken_as_resolved": "4%"}, "mean coordination number": {"bar": "missed, with an error in a change of 13% (15% among films), against a bar of 10% and 69% for predicting no change", "least_change_taken_as_resolved": "17%"}}, "failed": {"Tauc gap, between like materials": "an error in a change of 29%, against a bar of 9% and 24% for predicting no change"}}, "atoms_in_the_cell": {"As": 16, "Se": 71, "Sn": 13}, "density_g_per_cm3": 4.686, "youngs_modulus_gpa": 20.688, "mean_coordination": 2.54, "mean_bond_length_angstrom": 2.485, "formation_energy_ev_per_atom": -0.125, "bulk_modulus_gpa": 15.051, "shear_modulus_gpa": 8.139, "failures": [], "structure_from_the_learned_potential": {"cubic_cell_side_angstrom": 14.337, "positions_angstrom": {"As": [[12.29, 0.986, 3.352], [4.452, 12.728, 2.648], [11.918, 12.291, 0.33], [4.501, 5.06, 13.668], [1.6, 3.298, 3.692], [6.402, 5.216, 2.816], [3.063, 11.343, 14.0], [10.97, 9.534, 1.104], [9.274, 0.933, 7.136], [9.009, 10.995, 12.605], [6.624, 11.462, 5.561], [6.928, 3.306, 8.209], [2.944, 0.287, 5.218], [13.207, 7.144, 12.956], [14.052, 8.15, 2.038], [3.69, 14.185, 12.128]], "Se": [[2.97, 12.336, 4.477], [12.173, 14.19, 5.483], [14.106, 13.216, 0.741], [6.853, 10.851, 7.887], [3.265, 9.118, 13.094], [4.074, 10.555, 1.687], [11.693, 3.983, 1.29], [6.684, 0.42, 3.809], [14.004, 2.38, 12.77], [8.256, 6.228, 12.109], [10.186, 2.113, 11.533], [6.675, 1.287, 0.534], [11.693, 7.599, 2.293], [6.198, 3.87, 10.44], [0.059, 5.846, 11.308], [13.621, 9.654, 12.596], [3.183, 9.66, 10.799], [8.053, 11.347, 0.482], [11.664, 11.373, 2.529], [4.024, 3.128, 3.528], [4.919, 14.175, 10.095], [13.647, 1.003, 9.103], [8.945, 11.605, 5.002], [1.887, 3.777, 6.051], [2.112, 3.08, 9.863], [10.507, 2.946, 7.777], [3.739, 6.465, 1.156], [7.619, 2.535, 4.407], [6.751, 7.934, 12.538], [9.699, 6.553, 14.02], [8.076, 13.028, 11.771], [8.746, 5.713, 5.463], [10.291, 13.383, 8.215], [9.226, 9.292, 5.219], [2.426, 7.559, 4.423], [0.184, 7.679, 7.974], [7.899, 3.261, 0.336], [0.218, 6.798, 3.944], [4.962, 2.692, 6.954], [11.643, 3.132, 4.16], [11.125, 6.117, 5.684], [7.195, 7.218, 8.645], [12.257, 10.006, 5.465], [3.028, 14.08, 1.235], [0.112, 10.854, 5.111], [14.133, 11.412, 8.627], [11.188, 4.79, 13.471], [7.29, 9.848, 11.321], [12.516, 5.167, 10.047], [4.954, 12.318, 12.849], [12.155, 12.777, 11.621], [3.243, 6.219, 12.004], [3.415, 10.276, 7.622], [10.853, 7.024, 7.808], [6.28, 13.822, 5.986], [1.976, 14.06, 7.331], [3.496, 6.337, 7.888], [8.785, 5.836, 3.079], [13.976, 4.193, 6.446], [10.004, 0.287, 2.491], [5.71, 5.778, 5.083], [5.503, 8.137, 5.008], [5.92, 7.233, 1.632], [0.354, 6.49, 0.355], [0.988, 1.003, 3.929], [1.535, 13.222, 11.222], [10.594, 0.034, 0.251], [10.566, 9.937, 9.507], [8.605, 9.345, 1.571], [2.96, 3.22, 13.848], [7.635, 1.13, 8.891]], "Sn": [[0.781, 10.528, 10.762], [5.162, 8.365, 7.581], [3.484, 1.365, 8.596], [10.159, 14.079, 10.663], [12.703, 1.97, 6.895], [13.979, 14.201, 12.736], [12.57, 9.377, 7.944], [12.517, 2.666, 10.657], [4.289, 1.959, 1.282], [8.863, 8.993, 7.805], [3.92, 4.899, 9.921], [9.497, 3.072, 2.488], [1.539, 9.077, 6.319]]}}, "structure_relaxed_by_dft": {"cubic_cell_side_angstrom": 14.356, "positions_angstrom": {"As": [[12.22, 0.648, 3.369], [4.058, 12.875, 2.391], [11.747, 12.316, 0.18], [4.393, 5.267, 13.753], [1.462, 3.286, 3.837], [6.379, 5.352, 2.822], [2.829, 11.51, 13.787], [11.029, 9.561, 1.11], [9.394, 0.989, 7.219], [8.888, 10.899, 12.618], [6.729, 11.54, 5.561], [6.982, 3.406, 8.308], [3.035, 0.346, 5.448], [13.336, 7.055, 12.872], [14.115, 8.128, 2.019], [3.576, 0.166, 12.245]], "Se": [[3.097, 12.466, 4.585], [12.02, 14.031, 5.553], [14.039, 12.967, 0.468], [6.933, 10.803, 7.874], [3.451, 9.339, 12.966], [3.242, 10.734, 1.696], [11.608, 3.876, 1.287], [6.639, 0.459, 3.866], [13.998, 2.231, 12.673], [8.213, 6.193, 12.3], [10.265, 1.973, 11.59], [6.401, 1.229, 0.599], [11.754, 7.669, 2.379], [6.242, 4.0, 10.54], [0.098, 5.665, 11.243], [13.896, 9.324, 12.132], [3.494, 9.818, 10.66], [7.95, 11.238, 0.487], [11.651, 11.47, 2.463], [3.869, 3.17, 3.591], [5.101, 0.092, 10.393], [13.795, 0.933, 8.95], [9.085, 11.586, 5.09], [1.874, 4.006, 6.126], [2.176, 3.146, 9.928], [10.741, 2.904, 7.863], [3.662, 6.734, 1.188], [7.576, 2.552, 4.424], [6.676, 7.898, 12.609], [9.768, 6.617, 14.108], [8.069, 12.976, 11.786], [8.773, 5.701, 5.426], [10.252, 13.348, 8.26], [9.249, 9.259, 5.127], [2.476, 7.571, 4.436], [0.309, 7.858, 8.1], [7.746, 3.135, 0.369], [0.295, 6.741, 3.908], [5.008, 2.774, 7.06], [11.885, 2.894, 4.109], [11.177, 5.916, 5.635], [7.33, 7.177, 8.61], [12.431, 9.943, 5.332], [2.426, 0.054, 1.424], [0.192, 10.98, 5.057], [14.187, 11.458, 8.781], [11.032, 4.675, 13.516], [7.193, 9.781, 11.304], [12.493, 5.033, 10.077], [4.858, 12.741, 13.34], [12.224, 12.608, 11.523], [3.173, 6.362, 12.001], [3.519, 10.38, 7.536], [11.07, 7.069, 7.691], [6.485, 13.888, 6.101], [2.317, 13.94, 7.588], [3.624, 6.422, 7.927], [8.843, 5.787, 3.026], [14.043, 4.353, 6.754], [9.896, 0.167, 2.479], [5.696, 5.845, 5.114], [5.454, 8.183, 5.018], [5.875, 7.4, 1.691], [0.387, 6.421, 0.389], [0.798, 1.055, 4.635], [1.793, 13.274, 11.156], [10.559, 0.13, 0.228], [10.562, 9.937, 9.47], [8.652, 9.264, 1.557], [2.821, 3.46, 13.903], [7.719, 1.224, 8.964]], "Sn": [[1.003, 9.585, 10.042], [5.313, 8.446, 7.615], [3.646, 1.43, 8.774], [10.207, 13.963, 10.732], [12.892, 1.95, 6.683], [14.096, 14.08, 12.513], [12.558, 9.596, 7.865], [12.538, 2.502, 10.502], [4.026, 2.046, 1.294], [8.983, 8.9, 7.697], [3.956, 4.993, 9.983], [9.421, 2.953, 2.462], [1.655, 9.226, 6.226]]}}, "run_times": ["melt and quench on a learned NEP in LAMMPS, and an anneal on PET-MAD-S 1.6, 6 runs (100 atoms): 1,232 to 1,311 s each on 4 vCPUs (AMD EPYC).", "r²SCAN+rVV10 relaxation in VASP, 6 runs (100 atoms): 583 to 1,482 s each on 16 vCPUs (AMD EPYC, Intel Xeon).", "r²SCAN response to a field in VASP, 2 runs (100 atoms): 975 to 1,640 s each on 16 vCPUs (AMD EPYC, Intel Xeon).", "r²SCAN+rVV10 force constants in VASP, 2 runs (100 atoms): 502 to 562 s each on 16 vCPUs (AMD EPYC, Intel Xeon).", "r²SCAN+rVV10 elastic constants in VASP, 6 runs (100 atoms): 795 to 1,240 s each on 16 vCPUs (AMD EPYC, Intel Xeon).", "HSE06 levels in VASP, 4 runs (100 atoms): 183 to 252 s each on 16 vCPUs (AMD EPYC, Intel Xeon).", "r²SCAN optical spectrum in VASP, 4 runs (100 atoms): 497 to 853 s each on 16 vCPUs (AMD EPYC, Intel Xeon).", "r²SCAN response to a field in VASP, with no result, 2 runs: 105 to 7,792 s each on 16 vCPUs (AMD EPYC)."]}